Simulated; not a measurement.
{"formula": "TlHg2AlCl4", "space_group": "P1", "property": "Bader charges", "method": {"name": "r²SCAN+rVV10, with Bader's analysis of the density", "program": "our DFT code", "known_error": "In our tests on over 100 crystals, our DFT code's and VASP's mean charges of an element differed by 0.01 e in the median, and by about 0.3 e at most, in perchlorates, where our DFT code's match a calculation with all the electrons."}, "notes": ["A Bader charge is not an oxidation state: in a salt it's usually smaller, and in an alloy it also counts how the atoms share the space.", "Our own script averages the atoms' charges, and gives any maximum of the density on a bond between two like atoms of a non-metal or metalloid to those atoms.", "The values leave out spin–orbit coupling.", "The remaining notes are on the crystal's structure and ground state.", "Without spin–orbit coupling, the gap in r²SCAN+rVV10 of a halide of Tl or Pb is typically about 10% too narrow.", "With spin–orbit coupling a gap in r²SCAN+rVV10 is usually too narrow, so it needn't be nearer the real one than the gap without."], "caution": "The crystal's structure or ground state is in some doubt; see the notes after the results.", "structure": {"cell": {"a": 5.91, "b": 6.507, "c": 6.348, "alpha": 96.42, "beta": 95.95, "gamma": 108.6}, "sites": [["Tl", "1a", 0, 0, 0], ["Hg", "1a", 0.3062, 0.509, 0.1478], ["Hg", "1a", 0.8594, 0.6277, 0.3089], ["Al", "1a", 0.4838, 0.1145, 0.5719], ["Cl", "1a", 0.5595, 0.0733, 0.2469], ["Cl", "1a", 0.449, -0.1825, 0.7024], ["Cl", "1a", 0.7521, 0.3849, 0.7746], ["Cl", "1a", 1.1479, 0.1777, 0.5518]], "relaxed_in": "r²SCAN+rVV10", "starting_structure": "a calculated one from the Alexandria database"}, "values": {"mean_charges_e": {"Tl": 0.72, "Hg": 0.05, "Al": 2.46, "Cl": -0.82}, "mean_basin_volumes_Å3": {"Tl": 30.7, "Hg": 34.2, "Al": 4.5, "Cl": 30.9}}, "ground_state": {"method": "r²SCAN+rVV10", "program": "our DFT code", "energy_above_hull_meV_per_atom": 74, "magnetic_order": "none"}, "notes_on_the_results": {"notes": ["The remaining notes are on the crystal's structure and ground state.", "The crystal's relaxation moved far from the starting structure."]}, "run_times": {"this_property": ["Our DFT code, r²SCAN+rVV10 single point with Bader charges (8 atoms, 180 k-points): 20 s on 16 vCPUs (Intel Xeon)."]}}